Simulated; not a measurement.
{"formula": "CaCo2Ga", "space_group": "P6_3/mmc", "property": "magnetic ground state among collinear orders", "method": {"name": "r²SCAN", "program": "dft", "known_error": "On metals of V to Ni other than oxides and halides in our tests, it told rightly whether a magnet has a net moment or is an antiferromagnet in 82 of 96, made strong magnets' net moments 14% too large on average, and gave moments to 13 of 22 that have no magnetic order. Its competing phases and elements may have used any of our builds. Put on one zero, their energies agreed within 0.13 meV per atom in nine of ten, but about one magnetic run in fifty ended in another state."}, "notes": ["The moments are spins alone, and a site's is that within a sphere whose radius is about 0.4 of its atom's shortest bond.", "r²SCAN puts the magnetic metals Cr, Fe and Co too low in energy beside many of their compounds, so one that has been made can seem unstable, most of all where that element is among its competing phases.", "Plain r²SCAN's moments in the antiferromagnetic metals that we tested were about right where the measured ones are large, but 1 to 2 μB too high where those are about 2 μB or less. Plain r²SCAN also gives moments, small or large, to many metals that have no magnetic order."], "caution": "Some of these results are doubtful; see the notes after them.", "values": {"magnetic_order": "antiferromagnetic", "kind_of_order_is_decided_in_this_method": false, "net_moment_μB_per_formula_unit": 0.0, "site_moments_μB": {"Co": [1.65, -1.65], "Ga": [0.04, -0.04]}, "list_of_orders": [{"order": "parallel spins", "energy_meV_per_magnetic_atom": 0}, {"order": "the ground state's order (spins opposed in none of the Co–Co pairs at 2.42 Å and all at 4.71 Å)", "energy_meV_per_magnetic_atom": 0.4}, {"order": "spins opposed in 1/3 of the Co–Co pairs at 2.42 Å and all at 4.71 Å", "energy_meV_per_magnetic_atom": 134}, {"order": "spins opposed in 1/3 of the Co–Co pairs at 2.42 Å and none at 4.71 Å", "energy_meV_per_magnetic_atom": 138}, {"order": "spins opposed in all of the Co–Co pairs at 2.42 Å and all at 4.71 Å (0.6 μB on Co)", "energy_meV_per_magnetic_atom": 367}]}, "structure": {"cell": {"a": 4.133, "c": 10.177}, "sites": [["Ca", "2c", "1/3", "2/3", 0.25], ["Co", "4f", "1/3", "2/3", 0.5194], ["Ga", "2a", 0, 0, 0]], "relaxed_in": "r²SCAN", "starting_structure": "a calculated one from the Alexandria database"}, "ground_state": {"method": "r²SCAN", "program": "dft", "energy_above_hull_meV_per_atom": 105}, "notes_on_the_results": {"notes": ["By their coarse meshes of k-points, the list's energies can be several meV off.", "The magnetic order is undecided, since the lowest states are too close to rank with confidence. One of them has a net moment of 2.7 μB per formula unit, and the values are for another. Spins are parallel out to 4.13 Å, and opposed in all of the Co–Co pairs at 4.69 Å and in none at 4.79 Å. The spins form alternating (001) layers, 5.1 Å apart.", "This is the lowest state found from 12 collinear starts. The list's distances and energies, per Co, are from rougher runs with fewer k-points, on the structure relaxed from parallel spins. With the two compared states relaxed and with the full k-points, this state lies 0.5 meV per Co below parallel spins. The list leaves out further states, from +152 up."]}}